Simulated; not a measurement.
{"formula": "BiGa2O2(AsO4)", "space_group": "C2/c", "property": "Bader charges", "method": {"name": "r²SCAN, with Bader's analysis of the density", "program": "our DFT code", "known_error": "In our tests on over 100 crystals, our DFT code's and VASP's mean charges of an element differed by 0.01 e in the median, and by about 0.3 e at most, in perchlorates, where our DFT code's match a calculation with all the electrons."}, "notes": ["Sites are numbered by element in the order of the structure's list, and are given only where an element's atoms differ by 0.05 e or more.", "A Bader charge is not an oxidation state: in a salt it's usually smaller, and in an alloy it also counts how the atoms share the space.", "Our own script averages the atoms' charges, and gives any maximum of the density on a bond between two like atoms of a non-metal or metalloid to those atoms.", "The values leave out spin–orbit coupling.", "The remaining notes are on the crystal's structure and ground state.", "With spin–orbit coupling a gap in r²SCAN is usually too narrow, so it needn't be nearer the real one than the gap without."], "values": {"mean_charges_e": {"Bi": 2.04, "Ga": 1.96, "As": 1.81, "O": -1.29}, "charges_of_unlike_sites_e": {"O1": -1.28, "O2": -1.27, "O3": -1.33}, "mean_basin_volumes_Å3": {"Bi": 17.7, "Ga": 9.1, "As": 16.0, "O": 14.7}}, "structure": {"cell": {"a": 10.333, "b": 9.871, "c": 5.638, "beta": 103.35}, "sites": [["Bi", "4e", 0, 0.1662, 0.25], ["Ga", "8f", 0.2225, 0.1014, 0.7994], ["As", "4e", 0, 0.6431, 0.25], ["O", "8f", 0.1095, 0.2414, 0.6458], ["O", "8f", 0.1116, 0.3281, 0.1025], ["O", "8f", 0.1661, 0.0193, 0.0472]], "relaxed_in": "r²SCAN", "starting_structure": "a calculated one from the Alexandria database"}, "ground_state": {"method": "r²SCAN", "program": "our DFT code", "energy_above_hull_meV_per_atom": 70, "magnetic_order": "none"}, "notes_on_the_results": {"notes": ["The remaining notes are on the crystal's structure and ground state.", "Without spin–orbit coupling, a wide gap in r²SCAN of an oxide of Bi is typically within about 10% of the measured edge of absorption."]}, "run_times": {"this_property": ["Our DFT code, r²SCAN single point with Bader charges (20 atoms, 144 k-points): 15 s on 16 vCPUs (AMD EPYC)."]}}